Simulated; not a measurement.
{"formula": "NbS3", "space_group": "P2_1/c", "property": "spin–orbit splittings at the band edges", "method": {"name": "r²SCAN with spin–orbit coupling", "program": "dft", "known_error": "In our tests on 11 semiconductors with no atom heavier than tellurium, r²SCAN's split-off energies were typically 5% under the measured ones (in Carrier and Wei, arXiv:cond-mat/0403409), while its gaps are usually too narrow, and its spin splittings have had only one test against measurement (Sakano et al., arXiv:1205.3005)."}, "notes": ["The bands, and so the gap, were made self-consistent with spin–orbit coupling, with no atom moved.", "The crystal has an inversion, which with time reversal keeps every level twofold, so no band's spins are split.", "Coordinates of k are in the reciprocal axes of the conventional cell."], "caution": "The crystal's structure or ground state is in some doubt; see the notes after the results.", "values": {"r²SCAN_gap_without_the_coupling_eV": 0.48, "r²SCAN_gap_with_the_coupling_eV": 0.48, "valence_top_at": "near k = (0.27, 0, −0.04)", "conduction_bottom_at": "near k = (0, 0.46, 0)", "valence_spin_splitting_meV": 0, "valence_spin_splitting_coefficient_α_eV_Å": 0, "conduction_spin_splitting_meV": 0, "conduction_spin_splitting_coefficient_α_eV_Å": 0}, "measured": ["Measured on NbS3 (type II, P21/m): band gap 0.38 eV (Peierls gap 2Δ of the charge-density-wave state).", "Measured on NbS3 (type II, P21/m): band gap 0.38 eV (Peierls (CDW) gap 2Δ, below the Peierls transition, resistivity)."], "structure": {"cell": {"a": 6.755, "b": 4.995, "c": 18.222, "beta": 90.07}, "sites": [["Nb", "4e", 0.0973, 0.1346, 0.1723], ["Nb", "4e", 0.3508, 0.6351, 0.3231], ["S", "4e", 0.1144, 0.6348, 0.2184], ["S", "4e", 0.1328, 0.0729, 0.9184], ["S", "4e", 0.1324, 0.6701, 0.9219], ["S", "4e", 0.3661, 0.135, 0.272], ["S", "4e", 0.3763, 0.1646, 0.5928], ["S", "4e", 0.3772, 0.5673, 0.5937]], "relaxed_in": "r²SCAN+rVV10", "starting_structure": "a calculated one from the Open Quantum Materials Database"}, "ground_state": {"method": "r²SCAN+rVV10", "program": "dft", "energy_above_hull_meV_per_atom": 21, "magnetic_order": "none"}, "notes_on_the_results": {"notes": ["Without the coupling, neither edge is a threefold level that lies clear of the other bands, so no split-off energy is given.", "The remaining notes are on the crystal's structure and ground state.", "The crystal lies 21 meV per atom above another structure of this formula, one from the Materials Project in space group P2_1/m.", "In r²SCAN+rVV10, a gap as narrow as this crystal's is often half the real one, or less."]}, "run_times": {"this_property": ["r²SCAN single point (32 atoms, 16 k-points): 17 s on 4 vCPUs (AMD EPYC).", "r²SCAN single point (32 atoms, 60 k-points): 17 s on 16 vCPUs (AMD EPYC).", "r²SCAN single point with band energies, 3 runs (32 atoms, 40 k-points): from 16 s (bands at 9 k-points) to 35 s (bands at 97 k-points) on 16 vCPUs (AMD EPYC), summing to 74 s.", "r²SCAN+SOC single point with band energies (32 atoms, 24 k-points, with a search for the band edges over many further k-points): 62 s on 16 vCPUs (AMD EPYC).", "Together these used 42 vCPU-minutes."]}}